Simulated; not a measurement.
{"material": "amorphous C₅₁H₂₀Si₁₆N₁₃ at 2.572 g/cm³", "family": "covalent amorphous films", "design": {"base": "C", "second": "H", "second_percent": 20, "third": "Si", "third_percent": 16, "fourth": "N", "fourth_percent": 13, "packing": 91}, "nominal_atomic_percent": {"C": 51.0, "H": 20.0, "N": 13.0, "Si": 16.0}, "method": "One cell of this glass, which learned potentials quenched from the melt and DFT then relaxed. One cell's values scatter about the glass's. Springs hindered gas molecules from forming while it was hot, and where there is Si they also hinder any O from bonding to C or H. The density is an input. So fast a quench leaves far more dangling bonds than a real film has, and the composition may really crystallise or unmix. VASP then calculated the cells in r²SCAN+rVV10 at one k-point, without spin. A cell counts as relaxed if no force is over 0.15 eV/Å. A learned potential proposes how the ions follow a strain or a field, and directions in which it slides are pinned. That can leave one cell's modulus a fifth too high. The moduli are Voigt's averages, an upper bound. Neighbours are counted within 0.4 Å of the sum of their covalent radii but not across four-membered rings, and their means are over the atoms other than hydrogen. The mean bond length averages each kind of bond's median, and leaves out bonds to hydrogen. The formation energy is from the elements' crystals and molecules, whose runs had their own cutoff and k-meshes, with no correction. The electrons' responses are plain r²SCAN's. The spectrum is of independent electrons on a finer mesh, with the empty bands raised by HSE06's shift. The index is at 633 nm, from ε∞ in a finite field, with that spectrum's dispersion. A defect's absorption can pull a cell's index below √ε∞.", "check_against_measurements": {"summary": "Against measurements on deposited films, at their measured densities, this method's mean error, and its root-mean-square error in a change, were: Young's modulus 15% high and 31% (9 cases, and 4 with no value); index 31% high and 76% (10 cases, and 7 with no value); dielectric constant κ 4% low and 23% (13 cases, and 1 with no value). Over amorphous materials of all sorts, they were 1% high and 2% for 50 bond lengths, and 1% high and 13% for 53 coordination numbers. The index did no better than predicting no change. No formation energy or thermal conductivity was compared.", "properties": {"Young's modulus": {"bar": "missed, with an error in a change of 31%, against a bar of 22% and 143% for predicting no change", "least_change_taken_as_resolved": "37%"}, "dielectric constant κ": {"bar": "missed, with an error in a change of 23%, against a bar of 15% and 40% for predicting no change", "least_change_taken_as_resolved": "27%"}, "mean bond length": {"bar": "missed, with an error in a change of 2.7% among films, against a bar of 2% and 22% for predicting no change", "least_change_taken_as_resolved": "4%"}, "mean coordination number": {"bar": "missed, with an error in a change of 13% (15% among films), against a bar of 10% and 69% for predicting no change", "least_change_taken_as_resolved": "17%"}}, "failed": {"refractive index": "an error in a change of 76%, against a bar of 3.5% and 18% for predicting no change"}}, "caution": "Some of these results are doubtful; see the notes after them.", "atoms_in_the_cell": {"C": 59, "H": 23, "N": 15, "Si": 19}, "density_g_per_cm3": 2.572, "youngs_modulus_gpa": 225.446, "mean_coordination": 3.43, "mean_bond_length_angstrom": 1.625, "formation_energy_ev_per_atom": 0.005, "pressure_gpa": 8.972, "bulk_modulus_gpa": 149.478, "shear_modulus_gpa": 90.278, "hse06_gap_between_levels_at_gamma_ev": 0.657, "failures": ["It gave no response to a field. Its gap in r²SCAN is under 0.25 eV, which is too narrow for a finite field."], "structure_from_the_learned_potential": {"cubic_cell_side_angstrom": 9.84, "positions_angstrom": {"C": [[2.543, 8.737, 0.791], [3.665, 7.084, 3.985], [6.702, 9.464, 0.87], [7.384, 9.15, 4.515], [9.614, 6.101, 7.224], [6.583, 9.274, 3.279], [8.685, 9.671, 3.945], [7.284, 9.505, 2.113], [6.237, 1.701, 8.261], [4.43, 6.043, 8.808], [4.541, 9.257, 2.071], [3.185, 9.183, 9.419], [2.791, 7.754, 3.0], [9.834, 0.404, 4.703], [7.338, 7.644, 4.752], [8.703, 7.047, 8.028], [0.278, 9.423, 7.032], [5.347, 8.685, 3.152], [1.424, 7.482, 3.091], [0.592, 3.503, 4.09], [3.222, 9.623, 7.025], [5.503, 6.665, 6.149], [7.336, 7.087, 7.805], [1.406, 0.353, 4.17], [8.063, 4.287, 7.746], [5.218, 2.079, 7.244], [7.305, 4.962, 6.621], [4.991, 7.694, 4.019], [1.738, 5.66, 9.184], [4.063, 6.63, 6.407], [0.65, 7.733, 1.936], [2.166, 6.247, 7.891], [1.225, 6.455, 6.886], [9.653, 3.523, 5.376], [0.951, 9.44, 8.377], [4.473, 3.227, 7.357], [9.29, 4.78, 8.042], [9.018, 7.855, 1.939], [0.147, 0.634, 6.202], [4.606, 9.26, 9.448], [0.506, 8.425, 9.391], [0.936, 6.923, 4.337], [9.378, 1.667, 2.515], [6.649, 6.223, 6.973], [1.222, 8.277, 0.746], [8.746, 9.322, 2.407], [6.873, 9.742, 5.851], [3.267, 8.54, 1.951], [5.303, 9.319, 0.777], [1.724, 6.833, 5.557], [9.585, 6.106, 4.165], [5.924, 7.266, 4.982], [8.86, 1.331, 3.86], [2.456, 9.389, 8.264], [8.469, 7.455, 0.599], [3.129, 6.903, 5.372], [9.152, 7.68, 9.266], [9.539, 0.544, 1.794], [3.544, 6.365, 7.682]], "H": [[6.79, 7.882, 8.3], [0.024, 8.454, 6.632], [3.963, 0.538, 7.339], [6.606, 4.293, 6.137], [7.295, 9.508, 9.811], [1.507, 9.633, 3.258], [5.427, 6.431, 8.69], [2.365, 4.612, 6.085], [6.645, 8.931, 6.53], [8.2, 1.41, 0.219], [7.702, 0.433, 6.317], [2.077, 2.186, 8.347], [4.066, 6.422, 9.762], [0.718, 0.588, 8.823], [0.104, 0.501, 0.801], [5.151, 9.3, 8.521], [5.73, 1.443, 9.198], [3.855, 8.751, 6.829], [0.894, 6.196, 9.615], [2.487, 5.691, 0.117], [6.806, 0.82, 7.984], [7.563, 6.857, 0.56], [7.952, 7.445, 5.629]], "N": [[4.301, 4.109, 4.504], [1.39, 2.815, 7.947], [4.281, 0.803, 4.573], [5.482, 2.34, 2.475], [5.362, 4.955, 2.335], [2.321, 4.867, 2.427], [9.019, 4.668, 1.703], [3.801, 3.464, 0.404], [1.053, 3.2, 0.634], [6.474, 2.426, 5.063], [6.162, 4.004, 9.759], [2.808, 2.094, 2.539], [2.357, 2.23, 5.572], [8.402, 2.386, 0.057], [7.383, 4.022, 3.66]], "Si": [[3.41, 3.639, 5.911], [8.176, 6.9, 3.295], [5.771, 3.436, 3.853], [5.259, 3.568, 1.301], [2.495, 3.409, 1.46], [3.841, 5.257, 3.265], [2.783, 0.51, 5.392], [8.982, 5.233, 5.688], [7.281, 3.087, 8.871], [0.881, 4.053, 8.982], [5.586, 1.166, 5.653], [0.536, 4.886, 2.954], [4.268, 1.197, 2.852], [8.081, 2.766, 4.61], [4.62, 4.21, 8.902], [9.344, 3.041, 1.306], [1.721, 2.148, 3.835], [0.79, 2.375, 6.451], [7.375, 5.095, 2.377]]}}, "structure_relaxed_by_dft": {"cubic_cell_side_angstrom": 9.84, "positions_angstrom": {"C": [[2.533, 8.726, 0.799], [3.678, 7.086, 3.992], [6.738, 9.368, 0.849], [7.404, 9.153, 4.529], [9.622, 6.132, 7.245], [6.588, 9.314, 3.291], [8.702, 9.67, 3.957], [7.295, 9.481, 2.128], [6.218, 1.669, 8.264], [4.431, 6.067, 8.831], [4.552, 9.23, 2.061], [3.175, 9.195, 9.425], [2.8, 7.734, 3.005], [0.02, 0.419, 4.693], [7.367, 7.652, 4.77], [8.697, 7.041, 8.084], [0.267, 9.424, 7.027], [5.352, 8.688, 3.163], [1.431, 7.47, 3.102], [0.574, 3.503, 4.034], [3.232, 9.634, 7.023], [5.51, 6.67, 6.152], [7.317, 7.071, 7.833], [1.432, 0.351, 4.156], [8.078, 4.276, 7.713], [5.212, 2.082, 7.241], [7.311, 4.972, 6.603], [5.006, 7.707, 4.026], [1.733, 5.695, 9.2], [4.067, 6.616, 6.415], [0.643, 7.693, 1.944], [2.167, 6.272, 7.912], [1.232, 6.495, 6.911], [9.641, 3.521, 5.388], [0.946, 9.435, 8.37], [4.471, 3.233, 7.338], [9.297, 4.783, 8.041], [9.001, 7.845, 1.975], [0.166, 0.643, 6.199], [4.608, 9.209, 9.448], [0.493, 8.421, 9.398], [0.953, 6.922, 4.357], [9.346, 1.646, 2.464], [6.655, 6.222, 6.986], [1.21, 8.263, 0.757], [8.746, 9.292, 2.434], [6.907, 9.736, 5.867], [3.279, 8.514, 1.947], [5.322, 9.257, 0.764], [1.736, 6.854, 5.579], [9.622, 6.101, 4.188], [5.944, 7.272, 5.002], [8.883, 1.323, 3.843], [2.456, 9.417, 8.274], [8.378, 7.529, 0.623], [3.137, 6.887, 5.376], [9.116, 7.717, 9.286], [9.496, 0.514, 1.763], [3.554, 6.392, 7.698]], "H": [[6.774, 7.886, 8.303], [9.791, 8.46, 6.64], [4.014, 0.516, 7.307], [6.607, 4.302, 6.124], [7.31, 9.58, 9.796], [1.544, 9.604, 3.264], [5.425, 6.472, 8.753], [2.379, 4.653, 6.115], [6.689, 8.928, 6.561], [8.162, 1.412, 0.218], [7.719, 0.465, 6.324], [2.111, 2.204, 8.353], [4.053, 6.408, 9.798], [0.691, 0.589, 8.801], [9.836, 0.448, 0.746], [5.143, 9.189, 8.508], [5.716, 1.433, 9.209], [3.806, 8.729, 6.785], [0.853, 6.2, 9.601], [2.46, 5.746, 0.156], [6.773, 0.773, 7.993], [7.515, 6.861, 0.579], [7.977, 7.453, 5.65]], "N": [[4.317, 4.109, 4.48], [1.412, 2.826, 7.953], [4.287, 0.82, 4.561], [5.491, 2.342, 2.456], [5.391, 4.982, 2.285], [2.347, 4.879, 2.412], [8.956, 4.68, 1.679], [3.804, 3.468, 0.39], [1.035, 3.238, 0.652], [6.501, 2.407, 5.069], [6.175, 3.991, 9.733], [2.82, 2.105, 2.524], [2.364, 2.255, 5.558], [8.409, 2.372, 0.014], [7.367, 4.012, 3.651]], "Si": [[3.406, 3.662, 5.89], [8.198, 6.879, 3.324], [5.779, 3.392, 3.867], [5.27, 3.561, 1.282], [2.499, 3.412, 1.449], [3.867, 5.268, 3.245], [2.789, 0.533, 5.395], [9.016, 5.229, 5.712], [7.284, 3.067, 8.832], [0.898, 4.066, 8.986], [5.599, 1.146, 5.649], [0.54, 4.887, 2.92], [4.271, 1.191, 2.835], [8.116, 2.768, 4.609], [4.626, 4.219, 8.894], [9.311, 3.039, 1.298], [1.709, 2.163, 3.816], [0.803, 2.392, 6.446], [7.34, 5.108, 2.39]]}}, "notes_on_the_results": {"known_limit": "A later test found that the cells of amorphous C₅₁H₂₀Si₁₆N₁₃ at 2.572 g/cm³ (a packing of 91) have partly unmixed. On average, C is 69% of the atoms in a cell's richer half and 27% in the other, where a random mix would give about 59% and 43%. The means over the cells may therefore depend on their size, and needn't be a uniform film's. "}, "run_times": ["melt and quenches on learned NEPs in LAMMPS, and an anneal on PET-MAD-S 1.6, 6 runs (114 to 116 atoms): 7,680 to 7,791 s each on 4 vCPUs (AMD EPYC).", "r²SCAN+rVV10 relaxation in VASP, 6 runs (114 to 116 atoms): 301 to 735 s each on 16 vCPUs (AMD EPYC, Intel Xeon).", "r²SCAN response to a field in VASP, with no result, 3 runs: 59 to 3,439 s each on 16 vCPUs (AMD EPYC).", "r²SCAN+rVV10 elastic constants in VASP, 6 runs (114 to 116 atoms): 540 to 908 s each on 16 vCPUs (AMD EPYC, Intel Xeon).", "HSE06 levels in VASP, 4 runs (114 to 116 atoms): 82 to 105 s each on 16 vCPUs (AMD EPYC, Intel Xeon).", "r²SCAN optical spectrum in VASP, 4 runs (114 to 116 atoms): 194 to 467 s each on 16 vCPUs (AMD EPYC, Intel Xeon).", "r²SCAN response to a field in VASP (114 atoms): 1,104 s on 16 vCPUs (AMD EPYC).", "r²SCAN+rVV10 force constants in VASP (114 atoms): 446 s on 16 vCPUs (AMD EPYC)."]}